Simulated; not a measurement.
{"formula": "TiRhPtZn", "space_group": "F-43m", "property": "plasma frequency and Fermi velocity", "method": {"name": "r²SCAN", "program": "The DFT code and BoltzTraP2 26.3.1", "known_error": "In our tests on 28 metals, its plasma frequencies missed the measured ones by 13% in the median and were mostly too high, most of all in the magnets Fe and FeSn, at 1.7 and 2.6 times the measured."}, "notes": ["BoltzTraP2 interpolated the bands from 120 irreducible k-points. The sums over the Fermi surface are at 300 K, without spin–orbit coupling. The plasma frequency is Drude's, unscreened. All electrons are taken to have one mean free path λ, which isn't calculated. Correlations that make electrons heavier are left out."], "values": {"plasma_frequency_eV": 4.5, "rms_fermi_velocity_1e5_m_per_s": 3.71, "resistivity_times_mean_free_path_1e-16_ohm_m2": 9.88}, "structure": {"cell": {"a": 6.124}, "sites": [["Ti", "4a", 0, 0, 0], ["Rh", "4c", 0.25, 0.25, 0.25], ["Pt", "4d", 0.75, 0.75, 0.75], ["Zn", "4b", 0.5, 0.5, 0.5]], "relaxed_in": "r²SCAN", "starting_structure": "a calculated one from the Alexandria database"}, "ground_state": {"method": "r²SCAN", "program": "dft", "energy_above_hull_meV_per_atom": 64, "magnetic_order": "none"}, "notes_on_the_results": {"notes": ["On their own k-mesh, these sums have 0.81 states per eV and atom at the Fermi level."]}, "run_times": {"this_property": ["r²SCAN single point with band energies, 3 runs (4 atoms, 9×9×9 k-mesh): from 8 s (bands at 56 k-points) to 21 s (bands at 320 k-points) on 4 vCPUs (Intel Xeon), summing to 38 s.", "BoltzTraP2, band interpolation and Boltzmann transport, 2 runs (4 atoms, 4 bands): 5 s (56 irreducible k-points) and 5 s (120 irreducible k-points) on 4 vCPUs (AMD EPYC).", "Together these used 3.2 vCPU-minutes."]}}